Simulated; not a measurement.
{"formula": "C20H20Cl2N4PtS4", "space_group": "P-1", "property": "band gap under pressure", "method": {"name": "r²SCAN+rVV10, from cells of slightly less and more volume with the shape and atoms relaxed, at 0 K", "program": "dft", "known_error": "In our tests of r²SCAN on nine mostly stiff crystals without moments, the gap's dE/d ln V was on average 1.0 eV from the measured one and its dE/dP 7 meV per GPa, though a soft crystal's error per GPa can be many times that."}, "notes": ["Its molecules, chains or layers are only weakly bound to one another, so the modulus, and any slope per GPa, is rough.", "The slopes leave out spin–orbit coupling, which can change them.", "The remaining notes are on the crystal's structure and ground state.", "In a crystal of molecules, the gap in r²SCAN+rVV10 was typically 35 to 45% narrower than by G₀W₀ in our tests."], "values": {"gap_slope_with_pressure_meV_per_GPa": -170, "gap_slope_with_log_volume_eV": 1.92, "least_direct_gap_slope_with_log_volume_eV": 2.2, "hydrostatic_bulk_modulus_GPa": 11.3}, "structure": {"cell": {"a": 8.07, "b": 8.884, "c": 10.042, "alpha": 100.31, "beta": 115.68, "gamma": 104.33}, "sites": [["N", "2i", 0.2022, 0.968, 0.3654], ["N", "2i", 0.4115, 0.3399, 0.1667], ["H", "2i", 0.1759, 0.0638, 0.3236], ["H", "2i", 0.1871, 0.5839, 0.2622], ["H", "2i", 0.1558, 0.4955, 0.896], ["H", "2i", 0.1768, 0.3288, 0.6757], ["H", "2i", 0.2862, 0.1197, 0.5816], ["H", "2i", 0.303, 0.6319, 0.5381], ["H", "2i", 0.3016, 0.297, 0.1933], ["H", "2i", 0.3575, 0.9068, 0.7115], ["H", "2i", 0.4121, 0.7676, 0.0649], ["H", "2i", 0.4685, 0.4505, 0.6444], ["Pt", "1a", 0, 0, 0], ["C", "2i", 0.1704, 0.8235, 0.2683], ["C", "2i", 0.2126, 0.7021, 0.3356], ["C", "2i", 0.269, 0.9986, 0.52], ["C", "2i", 0.2787, 0.7305, 0.4923], ["C", "2i", 0.3085, 0.882, 0.5883], ["C", "2i", 0.2785, 0.541, 0.8771], ["C", "2i", 0.2906, 0.4466, 0.756], ["C", "2i", 0.4169, 0.2439, 0.0485], ["C", "2i", 0.4225, 0.6927, 0.9733], ["C", "2i", 0.449, 0.5102, 0.7376], ["S", "2i", 0.0829, 0.7839, 0.0719], ["S", "2i", 0.2433, 0.0517, 0.9309], ["Cl", "2i", 0.1811, 0.3035, 0.3456]], "relaxed_in": "r²SCAN+rVV10", "starting_structure": "a measured one from the Crystallography Open Database"}, "ground_state": {"method": "r²SCAN+rVV10", "program": "dft", "energy_above_hull_meV_per_atom": 198, "band_gap_eV": 2.28, "band_gap_with_spin_orbit_eV": 2.25, "magnetic_order": "none"}, "notes_on_the_results": {"notes": ["With 2% less and more volume (steps of 0.02 in ln V), and the shape and atoms relaxed, the pressure changes by +0.24 and −0.21 GPa, which is a bulk modulus of 11.3 GPa. Each 1% of volume changes a by 0.51%, b by 0.24% and c by −0.07%, and the angles too.", "The r²SCAN+rVV10 gap changes by −36 meV when squeezed and by +41 meV when stretched, so dE/d ln V is 1.92 eV and dE/dP is −170.0 meV per GPa.", "The least direct gap changes by −43 meV when squeezed and by +45 meV when stretched, so its dE/d ln V is 2.20 eV and its dE/dP is −194.1 meV per GPa.", "The remaining notes are on the crystal's structure and ground state.", "Its volume ends 8% smaller than in the measured structure from which it began. The calculation leaves out thermal and zero-point expansion."]}, "run_times": {"this_property": ["r²SCAN+rVV10 relaxation in a fixed cell, 11 runs (51 atoms, 72 k-points): from 56 s (1 step) to 3.4 min (9 steps) on 16 vCPUs (Intel Xeon), summing to 21 min.", "r²SCAN+rVV10 single point with band energies, 3 runs (51 atoms, bands at 67 k-points): from 37 s (18 k-points) to 57 s (3×3×3 k-mesh) on 16 vCPUs (Intel Xeon), summing to 2.3 min.", "Together these used 6.3 vCPU-hours."]}}